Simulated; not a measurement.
{"fragment": "AlH3(N(CH3)3)", "formula": "AlC3H12N", "covered_by": "Al*, 13 in the cell, or 14.3 a nm²", "face": "CoAl(110)", "about": "Part of a network of reactions for the thermal atomic layer deposition of CoAl on itself. The slab was cut from the crystal at rev-vdW-DF2's lattice (a = 2.839 Å), and is 6.2 Å thick, with its lowest 50% of atoms held and Al and Co outermost. It's the face that NiAl and RhAl have lowest in rev-vdW-DF2, and its surface energy is 5% above that of CoAl's own lowest, (210), at the middle of the film's range of chemical potentials. In rev-vdW-DF2's tests of this slab with Cl, CO and an adatom, a finer k-mesh than the energies' moved an energy of adsorption by up to 0.02 eV (0.8%), a wider cell (where the site was the same) by 0.006 eV (0.3%), and more held layers by 0.04 eV (1.9%), where the percentages are of those energies' mean size. The clean slab has no moment in rev-vdW-DF2, but r²SCAN+rVV10 has a magnetic state that is 41 meV an atom lower, which isn't used.", "method": "Plane-wave PAW DFT in our DFT code. rev-vdW-DF2 made the structures and vibrations, from starts that learned potentials proposed, and r²SCAN+rVV10, optB88-vdW and RPBE are single points on those structures. optB88-vdW is close kin to rev-vdW-DF2, so their agreement shows little. RPBE has no dispersion, so it binds large fragments too weakly, to the slab and to each other. A star marks what is adsorbed. Energies are electronic, with no zero-point energy unless they say so. PET-MAD ran with D3 dispersion. The slab is Al32Co32, with its lowest 32 atoms held, in a cell of 0.91 nm² by 27.5 Å, with a dipole correction. Its k-mesh is 2×2 shifted for structures and 3×3 shifted for energies, which are extrapolated from a Gaussian smearing of 0.2 eV. Each energy had a search for lower electronic states. rev-vdW-DF2's also tested for a magnet, and the other methods have spin only where it found one. In a bond or a structure the slab's atoms are marked (s) and the layer's (l), and z is from the slab's highest atom under the layer alone. Atoms count as bonded within 1.22 times the sum of their covalent radii plus 0.1 Å, and hollows of different stacking aren't told apart. Wavenumbers are with the slab held still, so by the reduced mass the stretch of a bond to one of its atoms is too low, by up to about half where that atom is much the lighter. The layer is held still too, so the stretch of a heavy atom's bond to one of its light atoms can be several times too low. The layer serves as the surface. Its atoms stay near their places in the lowest arrangement found in which all touch the slab, and none of the slab's moves by over about 1.8 Å. Each energy is taken against that layer alone. Whatever the equation names is added to the whole layer. Whether such a layer would form, or last at a process's temperature, isn't tested here.", "the_layer_alone_in_rev-vdW-DF2": {"copies_by_their_bonds": {"Al to 2 Al and 2 Co": 8, "Al to 2 Al": 3, "no bond to the slab": 2}, "contacts_of_bonding_length_between_copies": {"Al–Al": 30}}, "known_errors": ["Against 9 binding energies of H, O and small molecules on Ru, Rh and Ir, derived from measurements, the mean absolute error was 0.33 eV (29% of the mean size) in rev-vdW-DF2, 0.49 (43%) in r²SCAN+rVV10, 0.33 (29%) in optB88-vdW and 0.29 (25%) in RPBE. In rev-vdW-DF2, all of them were too strong. RPBE's error is mostly that of NH₃ and two alkanes, which it binds too weakly or not at all. In rev-vdW-DF2, 7 differences between them of over 0.2 eV (0.61 on average) were 25% off, and 100% had the right sign. So rev-vdW-DF2 missed our pass mark (0.2 eV and 25%, with differences under 50% off and 85% right in sign). Trends between faces are barely tested. No measured case had a halogen, a precursor or a large ligand, or was on Mo or a compound.", "In all 26 whole reactions that were checked against tabulated enthalpies (of metal halides, carbonyls and RuO₄), all four methods put the way from the gaseous precursor to the film too far uphill, by a mean 1.6 to 1.9 eV a molecule (47% to 57% of the mean size). Their spread doesn't show this error, and how it's shared among the steps is unknown.", "That check is of clean faces. Among spectators only two values were checked, water's binding among O on Ru and CO's barrier to burning among O on Rh (with 0.44 of a layer, against the measured 0.5), and the mean absolute error was 0.18 eV (20% of the mean size) in rev-vdW-DF2, 0.33 (37%) in r²SCAN+rVV10, 0.18 (21%) in optB88-vdW and 0.27 (30%) in RPBE. These are too few for a pass.", "A lower arrangement may exist. A fragment that is no step's reactant has seldom had such a start.", "Of 161 random states and tops on covered faces, a search twice as long from another seed found one lower by over 0.1 eV for 29 (18%), by 1.12 eV at most, and only a higher one for 25. It found one for 1 of the 2 that had none.", "In 14 random cases with no spin in the narrower cells, VASP's r²SCAN+rVV10 gave the saddles' heights over their two ends within 0.008 eV of this program's on average (1.0% of their mean size), and 0.04 eV at worst."], "search": "The learned potential PET-MAD relaxed 112 starts, and then 96 changes to the lowest. The starts brought the free molecule down onto the layer, and as that could bond its centre to the surface, 72 more were docked. Another learned potential relaxed the lowest again, with more starts. DFT relaxed 5 of the proposed structures.", "reaction": "AlH3(N(CH3)3)(g) → AlH3(N(CH3)3)*", "its_energy_eV": {"covered": {"rev-vdW-DF2": -1.72, "r²SCAN+rVV10": -1.87, "optB88-vdW": -1.74, "RPBE": -0.99, "range": "0.88 eV, 56% of their mean size (0.15 eV without RPBE)", "signs": "agree"}, "clean": {"rev-vdW-DF2": -3.44, "r²SCAN+rVV10": -3.92, "optB88-vdW": -3.29, "RPBE": -2.48}}, "rise_from_the_clean_face_eV": {"rev-vdW-DF2": 1.72, "r²SCAN+rVV10": 2.06, "optB88-vdW": 1.56, "RPBE": 1.49, "range": "0.57 eV, 33% of their mean size (0.50 eV without RPBE)", "signs": "agree"}, "in_rev-vdW-DF2": {"bonded": "Al to 4 Al; H to 1 Al (×3)", "bonded_on_the_clean_face": "Al to 2 Al and 2 Co; H to 1 Co (×2)", "bonds_to_the_slab_Å": {"Al1–Al(l)": [2.6, 2.77, 2.8, 2.81], "H15–Al(l)": [1.87], "H16–Al(l)": [1.72], "H17–Al(l)": [1.76]}, "own_bonds_Å": {"Al1–N6": 2.09, "C2–N6": 1.49, "N6–C7": 1.49, "N6–C11": 1.48, "Al1–H15": 1.74, "Al1–H16": 1.84, "Al1–H17": 1.85}, "bader_charge_e": -1.21, "bader_charges_e": {"Al1": 1.33, "C2": 0.26, "N6": -1.12, "C7": 0.28, "C11": 0.28}, "work_function_eV": {"the_layer_alone": 4.09, "with_it": 2.58}, "wavenumbers_cm-1": "59 63 71 118 146 179 238 248 279 291 310 338 413 415 495 561 652 759 793 845 947 969 979 1016 1031 1080 1081 1211 1220 1222 1251 1284 1384 1388 1399 1420 1425 1430 1434 1446 1453 1460 2915 2923 2927 2990 2994 3006 3037 3043 3047", "structure_Å": "Al1 0.00 0.00 4.45; C2 -2.63 0.27 5.77; H3 -3.07 -0.07 4.82; H4 -2.45 1.35 5.71; H5 -3.32 0.05 6.60; N6 -1.34 -0.44 6.00; C7 -1.62 -1.90 6.12; H8 -2.35 -2.06 6.93; H9 -2.03 -2.27 5.17; H10 -0.69 -2.44 6.34; C11 -0.72 0.05 7.26; H12 0.23 -0.48 7.43; H13 -0.53 1.12 7.18; H14 -1.40 -0.14 8.11; H15 1.67 0.32 4.82; H16 0.57 -1.74 4.67; H17 -0.41 1.76 4.86; Al(l) 0.81 -2.24 3.05; Al(l) 2.44 0.27 3.11; Al(l) -0.79 2.42 3.27; Al(l) -0.06 0.24 1.86"}, "doubts": ["Some of these results are doubtful; see the notes after them."], "notes_on_the_results": {"doubts": ["On PET-MAD 21 of 112 starts of AlH3(N(CH3)3)* on the clean face broke up, so it may split as it lands. Its state is only the lowest that stayed whole."]}, "run_times": ["a search for a fragment's layers with the learned potential PET-MAD (84 atoms): 1,540 s on 16 vCPUs (AMD EPYC).", "anneals by molecular dynamics, and relaxations with a learned potential, and not DFT (77 atoms): 107 s on one shared H100.", "relaxations with a learned potential, and not DFT, 2 runs (77 to 94 atoms): 1 to 11 s each on one shared H100.", "rev-vdW-DF2 relaxation of a slab in our DFT code, 10 runs (77 to 94 atoms): 40 to 268 s each on 16 vCPUs (AMD EPYC, Intel Xeon).", "rev-vdW-DF2 single point on a slab in our DFT code, with a search for lower electronic states, 5 runs (77 to 94 atoms): 37 to 711 s each on 16 vCPUs (AMD EPYC, Intel Xeon).", "a search for a fragment's poses with the learned potential PET-MAD (94 atoms): 1,122 s on 16 vCPUs (AMD EPYC).", "r²SCAN+rVV10 single point on a slab in our DFT code, with a search for lower electronic states, 2 runs (77 to 94 atoms): 152 to 196 s each on 16 vCPUs (Intel Xeon).", "optB88-vdW single point on a slab in our DFT code, with a search for lower electronic states, 2 runs (77 to 94 atoms): 34 to 44 s each on 16 vCPUs (AMD EPYC).", "RPBE single point on a slab in our DFT code, with a search for lower electronic states, 2 runs (77 to 94 atoms): 24 to 28 s each on 16 vCPUs (AMD EPYC).", "rev-vdW-DF2 force constants of an adsorbate by finite differences in our DFT code, 3 runs (94 atoms): 365 to 473 s each on 16 vCPUs (AMD EPYC, Intel Xeon)."]}